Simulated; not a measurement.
{"formula": "ScNbCo2Bi2", "space_group": "Pmn2_1", "property": "surface energy and band edges", "of": {"face": "(0 1 0)", "termination": "ScBi, with Co at 0.17 Å beneath it as cut"}, "method": {"name": "r²SCAN on a slab, with HSE06 for the band edges that are marked so", "program": "dft", "known_error": "In our tests on ten faces, ionisation energies were on average 0.4 eV off in HSE06 and 0.8 in r²SCAN, and up to 1.1 and 1.7 too low (MgO), and seven faces' affinities 0.3 and 0.4 eV off on average, and up to 0.9 and 1.2; the surface energy is untested."}, "notes": ["The slab has no spin, so any moment that Co would take up at the face is left out.", "The band edges are the crystal's own, and leave out the face's states in the gap.", "The cut breaks 15.1 Sc–Bi (3.03 Å), 7.6 Co–Bi (2.76 Å) and 7.6 Sc–Co (2.75 Å) bonds per nm², for the two new faces together.", "The slab is bare and stoichiometric. A learned potential (PET-OMat) chose its cut and starting positions, from which r²SCAN relaxed it, with its middle held. A reconstruction may have been missed.", "The remaining notes are on the crystal's structure and ground state.", "r²SCAN puts the magnetic metals Cr, Fe and Co too low in energy beside many of their compounds, so one that has been made can seem unstable, most of all where that element is among its competing phases."], "caution": "The crystal's structure or ground state is in some doubt; see the notes after the results.", "values": {"surface_energy_J_per_m2": 1.35, "ionisation_energy_eV": 3.91, "electron_affinity_eV": 3.04, "ionisation_energy_hse06_eV": 4.02, "electron_affinity_hse06_eV": 2.98, "gap_at_face_eV": 0.35, "empty_surface_states_below_conduction_bottom_eV": 0.51, "tensile_surface_stress_averaged_over_directions_N_per_m": 1.2, "outer_atoms_move_out_from_slab_middle_A": {"Sc": -0.15, "Bi": 0.22}}, "structure": {"cell": {"a": 4.323, "b": 8.624, "c": 6.109}, "sites": [["Sc", "2a", 0, 0.1251, 0], ["Nb", "2a", 0, 0.6251, 0.0271], ["Co", "2a", 0, 0.3864, 0.2817], ["Co", "2a", 0, 0.8574, 0.2451], ["Bi", "2a", 0, 0.1213, 0.5], ["Bi", "2a", 0, 0.6283, 0.5297]], "relaxed_in": "r²SCAN", "starting_structure": "a calculated one from the Open Quantum Materials Database", "slab": {"atoms": 36, "thickness_A": 25.9, "surface_cell": {"a": 4.32, "b": 6.11, "gamma": 90.0}}}, "ground_state": {"method": "r²SCAN", "program": "dft", "energy_above_hull_meV_per_atom": 57, "magnetic_order": "none"}, "notes_on_the_results": {"notes": ["The values leave out spin–orbit coupling, which takes the crystal's gap from 0.86 to 0.86 eV, and can move both band edges.", "The remaining notes are on the crystal's structure and ground state.", "Spin–orbit coupling narrows the gap in r²SCAN little, if at all. In our tests on such compounds of Pb, Bi or Po, that gap was typically 20 to 30% narrower than HSE06's, which may itself be too wide."]}, "run_times": {"this_property": ["The learned potential PET-OMat, first guess at the structure, which DFT may not use (12 atoms): 7 s on 4 vCPUs (AMD EPYC).", "The learned potential PET-OMat, screening and relaxations of candidate slabs, 3 runs (at most 128 atoms): from 36 s (1 face) to 3.5 min (13 faces) on 16 vCPUs, summing to 5.3 min.", "r²SCAN relaxation in a fixed cell, 10 runs (cell with vacuum): from 52 s (24 atoms, 24 k-points, 6 steps) to 7.8 min (72 atoms, 25 k-points, 6 steps) on 16 vCPUs (Intel Xeon), summing to 25 min.", "r²SCAN single point, 7 runs: from 39 s (24 atoms, 12 k-points, cell with vacuum) to 4.0 min (24 atoms, 35 k-points, cell with vacuum) on 4 vCPUs (Intel Xeon), summing to 13 min.", "r²SCAN single point, 15 runs: from 25 s (36 atoms, 20 k-points, cell with vacuum) to 6.3 min (72 atoms, 49 k-points, cell with vacuum) on 16 vCPUs, summing to 36 min.", "r²SCAN single point with band energies, 2 runs (cell with vacuum): 1.9 min (36 atoms, 35 k-points, bands at 26 k-points) and 3.2 min (60 atoms, 20 k-points, bands at 16 k-points) on 16 vCPUs (Intel Xeon).", "r²SCAN single point with band energies (12 atoms, 108 k-points, bands at 1 k-point): 28 s on 4 vCPUs (Intel Xeon).", "HSE06 single point with band energies (12 atoms, 108 k-points, bands at 4 k-points): 71 s on 16 vCPUs (Intel Xeon).", "HSE06 single point, 4 runs (cell with vacuum): from 98 s (24 atoms, 12 k-points) to 9.4 min (48 atoms, 9 k-points) on 16 vCPUs (Intel Xeon), summing to 16 min.", "Together these used 25 vCPU-hours.", "These runs were for 4 cuts of its faces together."]}}